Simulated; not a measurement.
{"formula": "Tl2UBr4F2", "space_group": "C2/m", "property": "magnetic ground state among collinear orders", "method": {"name": "r²SCAN+U (U = 1 eV on uranium)", "program": "dft", "known_error": "On oxides and halides of Ce and uranium we have tested it on only two measured magnets, which are too few to give its error."}, "notes": ["The moments are spins alone, and a site's is that within a sphere whose radius is about 0.4 of its atom's shortest bond.", "The values with spin–orbit coupling rest on a further run, with no atom moved and the spins started along c. All the others leave it out. A small change in an actinide's spin doesn't show that the coupling matters little.", "The moments on uranium are the spins alone, without the orbital moment, which opposes the spin and is usually as large or larger. The real moments on uranium, and their order, may be quite different, or they may vanish.", "In our tests on UO₂, CeO₂ and CeF₃, the gap in r²SCAN+U was about 1 to 3 eV too narrow (against the measured gaps in Chen and Kaltsoyannis, J. Phys. Chem. C 126, 11426, 2022; Lukens et al., Chemical Science, 2023; and Itoh et al., Journal of Luminescence, 2009).", "With spin–orbit coupling a gap in r²SCAN+U is usually too narrow, so it needn't be nearer the real one than the gap without."], "caution": "Some of these results are doubtful; see the notes after them.", "structure": {"cell": {"a": 11.899, "b": 7.986, "c": 5.695, "beta": 96.46}, "sites": [["Tl", "4i", 0.3342, 0, 0.71], ["U", "2a", 0, 0, 0], ["Br", "8j", 0.1156, 0.259, 0.7763], ["F", "4i", 0.1318, 0, 0.2671]], "relaxed_in": "r²SCAN+U (U = 1 eV on uranium)", "starting_structure": "a calculated one from the Alexandria database"}, "values": {"magnetic_order": "ferromagnetic", "kind_of_order_is_decided_in_this_method": false, "net_moment_μB_per_formula_unit": 2.0, "magnetisation_T": 0.087, "site_moments_μB": {"U": 1.58, "F": -0.04}, "with_spin_orbit": {"sizes_of_spin_moments_μB": {"U": 1.49}, "net_spin_moment_μB_per_formula_unit": 1.9}, "without_it_on_the_same_k_points": {"sizes_of_spin_moments_μB": {"U": 1.58}, "net_spin_moment_μB_per_formula_unit": 2.0}, "list_of_orders": [{"order": "spins opposed in none of the U–U pairs at 5.69 Å and all at 7.17 Å", "energy_meV_per_magnetic_atom": -0.3}, {"order": "spins opposed in all of the U–U pairs at 5.69 Å and all at 7.17 Å", "energy_meV_per_magnetic_atom": -0.2}, {"order": "spins opposed in all of the U–U pairs at 5.69 Å and half at 7.17 Å", "energy_meV_per_magnetic_atom": -0.2}, {"order": "spins opposed in none of the U–U pairs at 5.69 Å and half at 7.17 Å", "energy_meV_per_magnetic_atom": -0.2}, {"order": "parallel spins", "energy_meV_per_magnetic_atom": 0}]}, "ground_state": {"method": "r²SCAN+U", "program": "dft", "energy_above_hull_meV_per_atom": 45}, "notes_on_the_results": {"notes": ["By their coarse meshes of k-points, the list's energies can be several meV off.", "The lowest orders that were compared lie within 1 meV per magnetic atom of each other, so in this method the crystal would order only below about 10 K, if at all, unless other pairs of spins couple more strongly.", "The magnetic order is undecided, since the lowest states are too close to rank with confidence. One of them has opposed spins and no net moment, and the values are for another.", "This is the lowest state found from 11 collinear starts. The list's distances and energies, per U, are from rougher runs with fewer k-points, on the structure relaxed from parallel spins. With the full k-points, and relaxed only where that promised a gain, the best other state lies within 0.1 meV per U of it. The gap depends on the order: in r²SCAN+U and on the same k-points, another state, with opposed spins and no net moment, has a gap that is 0.06 eV wider. The list leaves out further states, from −0.2 up.", "The electrons with a U may settle in several states, and this is the lowest that a search found in this cell."]}}